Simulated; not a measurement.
{"formula": "ZrSeS", "space_group": "P3m1", "property": "relaxed structure and ground state", "method": {"name": "rVV10", "program": "VASP 6.6.1", "in_general": "The crystal is relaxed with density functional theory in VASP, a plane-wave PAW code, using rVV10, a nonlocal van der Waals functional, with spin. DFT starts from a learned potential's guess (PET-MAD or PET-OMat) where that lies near the starting structure, and from the starting structure too where the guess goes far. A few collinear magnetic orders are tried wherever a moment survives, and the relaxation keeps the starting symmetry unless such an order lowers it. All this is at 0 K, for perfectly ordered crystals, without zero-point energy, spin–orbit coupling or a Hubbard U. VASP gives the energies, forces and stresses, and our own optimiser moves the atoms and the cell, with the stress corrected for the finite cutoff.", "caveats": ["Real crystals have S and Se mixed at random. This is an ordered model, with S on one side of each layer and Se on the other."]}, "structure": {"cell": {"a": 3.765, "c": 6.014}, "sites": [["Zr", "1a", 0, 0, 0], ["Se", "1b", "1/3", "2/3", 0.2755], ["S", "1c", "2/3", "1/3", 0.7674]], "relaxed_in": "rVV10", "starting_structure": "a calculated one from the Materials Project", "before_relaxation": {"space_group": "P3m1", "cell": {"a": 3.75, "c": 6.235}, "sites": [["Zr", "1a", 0, 0, 0], ["Se", "1b", "1/3", "2/3", 0.2591], ["S", "1c", "2/3", "1/3", 0.7784]]}}, "values": {"volume_Å3_per_atom": 24.61, "density_g_per_cm3": 4.55, "formation_energy_eV_per_atom": -1.459, "band_gap_eV": 0.58, "least_direct_gap_eV": 1.21, "magnetic_order": "none"}, "notes_on_the_results": {"notes": ["Relaxed ZrSeS: space group P3m1, 3 atoms in the primitive cell, 24.61 Å³ per atom, 4.55 g/cm³", "Neighbours: Zr has 3 S at 2.58 Å and 3 Se at 2.73 Å [ZrS₃Se₃ octahedron, angles 87 to 93°]. Se has 3 Zr at 2.73 Å. S has 3 Zr at 2.58 Å. The shortest Zr–Zr distance is 3.77 Å.", "The strongest bonds, judged by their lengths, form layers, and the shortest contact between those is Se–S at 3.67 Å.", "Formation energy: −1.459 eV per atom, from hcp Zr (space group P6_3/mmc), trigonal Se (space group P3_121) and orthorhombic S₈ (space group Fddd).", "Magnetism: no moments survive from a start with parallel spins.", "Band gap (rVV10): 0.58 eV, indirect, from Γ to L. The least direct gap is 1.21 eV, at Γ."]}, "run_times": {"this_calculation": ["VASP, rVV10 single point, 2 runs (3 atoms): 19 s (75 k-points, spin-polarised, light settings) and 30 s (384 k-points) on 16 vCPUs (Intel Xeon).", "The learned potential PET-OMat, finite-difference Hessian to precondition DFT's relaxation, 2 runs (3 atoms): 9 to 10 s each on 4 vCPUs (AMD EPYC).", "VASP, rVV10 relaxation, 2 runs (3 atoms): 45 s (320 k-points, 3 steps) and 90 s (144 k-points, 5 steps) on 16 vCPUs (Intel Xeon).", "VASP, rVV10 single point with band energies (3 atoms, 320 k-points, bands at 236 k-points): 35 s on 16 vCPUs (Intel Xeon).", "Together these used 60 vCPU-minutes."]}}